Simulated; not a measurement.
{"step": "Ru(dmbd)* → Ru* + dmbd*", "abbreviations": {"dmbd": "2,3-dimethylbutadiene, C6H10"}, "face": "RuAl(110)", "about": "Part of a network of reactions for the thermal atomic layer deposition of RuAl on itself. The slab was cut from the crystal at rev-vdW-DF2's lattice (a = 2.993 Å), and is 6.3 Å thick, with its lowest 50% of atoms held and Al and Ru outermost. In rev-vdW-DF2 its surface energy is 42% above that of the lowest face that was tried, (100), at chemical potentials midway between those of the film's equilibria with its two neighbouring solids. In rev-vdW-DF2's tests of this slab with Cl, CO and an adatom, a finer k-mesh than the energies' moved an energy of adsorption by up to 0.007 eV (0.4%), a wider cell (where the site was the same) by 0.01 eV (0.6%), and more held layers by 0.05 eV (2.7%), where the percentages are of those energies' mean size. The clean slab has no moment in rev-vdW-DF2, but r²SCAN+rVV10 has a magnetic state that is 1 meV an atom lower, which isn't used.", "method": "Plane-wave PAW DFT in our DFT code. rev-vdW-DF2 made the structures and vibrations, from starts that learned potentials proposed, and r²SCAN+rVV10, optB88-vdW and RPBE are single points on those structures. optB88-vdW is close kin to rev-vdW-DF2, so their agreement shows little, and RPBE has no dispersion, so it binds large fragments too weakly. A star marks what is adsorbed. Each fragment is alone in its cell on a clean face, where a film that grows is crowded and rough. Energies are electronic, with no zero-point energy unless they say so. The slab is Al32Ru32, with its lowest 32 atoms held, in a cell of 1.01 nm² by 25 Å, with a dipole correction. Its k-mesh is 2×2 shifted for structures and 3×3 for energies, which are extrapolated from a Gaussian smearing of 0.2 eV. Each energy had a search for lower electronic states. rev-vdW-DF2's also tested for a magnet, and the other methods have spin only where it found one. Wavenumbers are with the slab held still, so by the reduced mass the stretch of a bond to one of its atoms is too low, by up to about half where that atom is much the lighter. Reactants and products are each at their lowest found, and apart, from runs that aren't among those timed here. Atoms count as bonded within 1.22 times the sum of their covalent radii plus 0.1 Å, and hollows of different stacking aren't told apart.", "search": "The learned potential PET-MAD began 64 scans, and refined the lowest, which it also tried at 24 other places. Another learned potential climbed from 32 copies of the lowest tops. DFT tried 3 of the lowest paths, and a lower one may exist. Moves between sites and conformers are taken to be faster than the step. One calculator jumped between all these structures, which is the likely cause of any warning on its trajectory's energy.", "known_errors": ["Against 15 barriers of small molecules on Ru, Rh, Ir and NiAl, derived from measurements (three are those of functionals that match molecular beams, one of them RPBE), the mean absolute error was 0.41 eV (46% of the mean size) in rev-vdW-DF2, 0.50 (55%) in r²SCAN+rVV10, 0.35 (39%) in optB88-vdW and 0.16 (18%) in RPBE. On average rev-vdW-DF2 put the 7 from the gas 0.56 eV (77%) too low, the 5 splittings on the surface 0.29 eV (31%) too low and the 3 recombinations 0.28 eV (22%) too high. In rev-vdW-DF2, 29 differences between them of over 0.2 eV (0.87 on average) were 58% off, and 86% had the right sign. So rev-vdW-DF2 missed our pass mark (0.2 eV and 25%, with differences under 50% off and 85% right in sign). RPBE met it. Trends between faces are barely tested. No measured case had a halogen, a precursor or a large ligand, or was on Mo or a silicide.", "In all 26 whole reactions that were checked against tabulated enthalpies (of metal halides, carbonyls and RuO₄), all four methods put the way from the gaseous precursor to the film too far uphill, by a mean 1.6 to 1.9 eV a molecule (47% to 57% of the mean size). Their spread doesn't show this error, and how it's shared among the steps is unknown.", "A random 162 steps were searched again on PET-MAD alone, about three times as hard and from another seed. In rev-vdW-DF2 its top was over 0.1 eV lower (about 14% of a typical barrier) in 24, and that much higher in 11. Only 10 of the lower ones were converged saddles that lead to the products, and those were at most 0.5 eV lower.", "As a test of the program alone, VASP made r²SCAN+rVV10 single points on the same structures for 1099 steps of smaller fragments without spin. Its barriers differed from our DFT code's by a mean 0.004 eV (0.6% of their mean size), and by at most 0.03."], "top_above_the_reactants_eV": {"rev-vdW-DF2": 1.15, "r²SCAN+rVV10": 1.13, "optB88-vdW": 1.23, "RPBE": 1.62, "range": "0.49 eV, 38% of their mean size (0.10 eV without RPBE)"}, "reaction_energy_eV": {"rev-vdW-DF2": 0.17, "r²SCAN+rVV10": 0.24, "optB88-vdW": 0.24, "RPBE": 0.61, "range": "0.44 eV, 140% of their mean size (0.07 eV without RPBE)", "signs": "agree"}, "rates": {"about": "By transition-state theory, at kT/h over the highest in free energy of the top and the two sides, with no tunnelling, diffusion or count of equivalent paths. Where two fragments meet, a constant is per site, and is to be multiplied by both coverages. The adsorbate's atoms vibrate harmonically on a rigid slab, with imaginary modes and those under 50 cm⁻¹ raised to that, which understates the entropy of what is loosely bound.", "°C": [200, 300, 400], "forward": {"rev-vdW-DF2_zero_point_change_to_the_top_eV": -0.03, "rev-vdW-DF2_prefactor_over_the_top_at_300_°C_per_s": "7.0e+10", "log10_rate_constant_per_s": {"rev-vdW-DF2": [-1.0, 1.0, 2.4], "r²SCAN+rVV10": [-0.7, 1.2, 2.6], "optB88-vdW": [-1.8, 0.3, 1.9], "RPBE": [-6.0, -3.1, -1.0], "range": [5.3, 4.3, 3.6], "range_without_RPBE": [1.1, 0.9, 0.7]}}, "backward": {"rev-vdW-DF2_zero_point_change_to_the_top_eV": -0.03, "rev-vdW-DF2_prefactor_over_the_top_at_300_°C_per_s": "5.4e+11", "log10_rate_constant_per_s": {"rev-vdW-DF2": [1.6, 3.4, 4.6], "r²SCAN+rVV10": [2.6, 4.2, 5.3], "optB88-vdW": [1.5, 3.3, 4.5], "RPBE": [1.4, 3.2, 4.4], "range": [1.2, 1.0, 0.9], "range_without_RPBE": [1.1, 0.9, 0.8]}}}, "in_rev-vdW-DF2": {"apart": {"Ru(dmbd)*": "Ru to 2 Al and 2 Ru", "Ru*": "Ru to 2 Al and 2 Ru", "dmbd*": "C to 1 Ru (×4)"}, "along_the_path": {"before": {"eV_against_the_top_on_the_structures_mesh": -0.13, "parting_Ru1–C6_Å": 2.47, "bonded": "Ru to 2 Al and 2 Ru; C to 1 Ru (×4)"}, "top": {"eV_against_the_top_on_the_structures_mesh": 0.0, "parting_Ru1–C6_Å": 2.48, "bonded": "Ru to 2 Al and 2 Ru; C to 1 Ru (×4)"}, "after": {"eV_against_the_top_on_the_structures_mesh": -0.85, "parting_Ru1–C6_Å": 3.51, "bonded": "Ru to 2 Al and 2 Ru; C to 1 Ru (×4)"}}, "at_the_top": {"bonds_to_the_slab_Å": {"Ru1–Al(s)": [2.32, 2.67], "Ru1–Ru(s)": [2.33, 3.02], "C2–Ru(s)": [2.23], "C5–Ru(s)": [2.22], "C10–Ru(s)": [2.22], "C11–Ru(s)": [2.24]}, "own_bonds_Å": {"C2–C5": 1.43, "Ru1–C6": 2.48, "C5–C6": 1.51, "Ru1–H8": 1.94, "C6–H8": 1.14, "C5–C10": 1.5, "C10–C11": 1.44, "C10–C14": 1.53}, "bader_charge_e": -1.21, "bader_charges_e": {"Ru1": -0.66, "C2": -0.22, "C5": -0.07, "C6": -0.04, "C10": -0.09, "C11": -0.21, "C14": 0.02}, "work_function_eV": {"clean": 4.91, "with_it": 3.96}, "d_band_centre_of_the_bonded_atoms_when_clean_eV": -0.83, "largest_move_of_a_slab_atom_Å": 0.37, "wavenumbers_cm-1": "12i 74 101 122 152 199 204 249 297 316 334 349 375 432 445 458 483 570 688 731 749 865 912 922 927 945 976 990 1008 1134 1186 1280 1301 1313 1351 1371 1424 1437 1441 1452 1542 2510 2890 2903 2933 2959 2964 2976 3010 3029 3046", "structure_Å": "Ru1 0.00 0.00 1.66; C2 2.84 -2.76 2.19; H3 3.47 -2.02 2.70; H4 3.31 -3.75 2.19; C5 1.42 -2.65 2.39; C6 1.00 -1.54 3.33; H7 0.95 -1.90 4.37; H8 -0.08 -1.19 3.19; H9 1.71 -0.69 3.31; C10 0.49 -3.82 2.31; C11 0.98 -5.16 2.19; H12 0.37 -5.95 2.63; H13 2.05 -5.36 2.31; C14 -0.83 -3.69 3.07; H15 -1.42 -2.81 2.78; H16 -0.64 -3.63 4.16; H17 -1.46 -4.57 2.89; Al(s) 1.31 0.51 -0.18; Al(s) -0.65 -1.98 0.00; Ru(s) 1.90 -1.94 0.33; Ru(s) -1.55 0.46 -0.01; Ru(s) 0.23 -4.44 0.20"}}, "run_times": ["a search for a fragment's poses with the learned potential PET-MAD (81 atoms): 609 s on 16 vCPUs (AMD EPYC).", "a search for a step's saddles with the learned potential PET-MAD (81 atoms): 3,507 s on 16 vCPUs (AMD EPYC).", "rev-vdW-DF2 search for a saddle and its ends in our DFT code, with the learned potential PET-MAD choosing the steps (81 atoms): 827 s on 16 vCPUs (AMD EPYC).", "rev-vdW-DF2 relaxation of a slab in our DFT code (64 atoms): 22 s on 16 vCPUs (AMD EPYC).", "rev-vdW-DF2 single point on a slab in our DFT code, with a search for lower electronic states, 3 runs (64 to 81 atoms): 15 to 615 s each on 16 vCPUs (AMD EPYC, Intel Xeon).", "r²SCAN+rVV10 single point on a slab in our DFT code, with a search for lower electronic states, 2 runs (64 to 81 atoms): 85 to 202 s each on 16 vCPUs (AMD EPYC, Intel Xeon).", "optB88-vdW single point on a slab in our DFT code, with a search for lower electronic states, 2 runs (64 to 81 atoms): 29 to 207 s each on 16 vCPUs (AMD EPYC, Intel Xeon).", "RPBE single point on a slab in our DFT code, with a search for lower electronic states, 2 runs (64 to 81 atoms): 24 to 28 s each on 16 vCPUs (AMD EPYC).", "searches for saddles and their ends with a learned potential, and not DFT (81 atoms): 44 s on one shared H100.", "rev-vdW-DF2 force constants of an adsorbate by finite differences in our DFT code, 3 runs (81 atoms): 295 to 1,361 s each on 16 vCPUs (AMD EPYC, Intel Xeon)."]}